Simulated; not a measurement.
{"formula": "Rb2Ag2SeS", "space_group": "Amm2", "property": "refractive index and optical absorption", "method": {"name": "r²SCAN+rVV10 by independent particles, moved to HSE06's gap, without excitons, local fields, phonons or spin–orbit coupling", "program": "dft", "known_error": "In our tests on 54 crystals with direct gaps over 1.2 eV, it missed the refractive index measured below the gap by 3% on average, while Abbe numbers were about a quarter too high, and absorption near the edge was often only half the measured."}, "notes": ["The onsets share the error of HSE06's gap. In our tests on 80 compounds of Cu or Ag, HSE06 missed the measured gap by 0.35 eV on average, and was usually too narrow.", "The remaining notes are on the crystal's structure and ground state.", "r²SCAN+rVV10 puts Cu's and Ag's filled d levels too high, so such a compound's gap is typically 0.6 to 1.1 eV too narrow, and can close."], "values": {"refractive_index_at_long_wavelengths": 2.07, "electronic_permittivity": 4.29, "refractive_index_at_589_nm": 2.22, "refractive_index_at_589_nm_by_polarisation": {"along a": 2.46, "along b": 1.89, "along c": 2.26}, "birefringence_at_long_wavelengths": 0.393, "birefringence_at_589_nm": 0.568, "abbe_number": null, "onset_of_direct_absorption_at_1_per_μm_eV": 2.81, "onset_above_band_gap_eV": 0.19, "onset_of_direct_absorption_at_10_per_μm_eV": 3.07, "direct_absorption_at_589_nm_per_μm": 0, "efficiency_of_an_ideal_solar_cell_0.5_μm_thick_by_direct_absorption_percent": 6.6}, "structure": {"cell": {"a": 5.421, "b": 4.765, "c": 15.48}, "sites": [["Rb", "2a", 0, 0, 0], ["Rb", "2b", 0.5, 0, 0.3105], ["Ag", "4c", 0.2509, 0, 0.6493], ["Se", "2a", 0, 0, 0.7834], ["S", "2b", 0.5, 0, 0.5229]], "relaxed_in": "r²SCAN+rVV10", "starting_structure": "a calculated one from the Open Quantum Materials Database"}, "ground_state": {"method": "r²SCAN+rVV10", "program": "dft", "energy_above_hull_meV_per_atom": 45, "magnetic_order": "none"}, "notes_on_the_results": {"notes": ["Every transition is moved up by 0.61 eV, which makes the least direct gap 2.69 eV, as in HSE06. The band gap in HSE06 is 2.62 eV, and without phonons nothing is absorbed between the two.", "The transition across r²SCAN+rVV10's least direct gap, at Γ, is weak: its Kane energy 2|p|²/m is 0.02 eV, as a mean over polarisations (0.00 along a, 0.06 along b and 0.00 along c). The first transition at that point whose mean Kane energy is 1 eV or more lies 0.27 eV higher.", "Some polarisation reaches 1 per μm at 2.78 eV, and at 3.88 eV all of them do, a spread of 1.11 eV. By axis, it is first reached at 2.78 eV along a, 3.48 eV along b and 3.88 eV along c.", "Up to 10 eV, the mean ε₂, smoothed by 0.1 eV, has peaks of 2.9 at 3.7 eV and 10 at 5.1 eV.", "The mean index rises by 0.1564 from 656 to 486 nm, for an Abbe number of 7.8, which doesn't count, since the crystal absorbs at or near those wavelengths.", "Sunlight (AM1.5G) offers 4.8 mA/cm² above the band gap of 2.62 eV, of which a film 500 nm thick on a mirror, with no reflection at its front, absorbs 3.1 by direct transitions. With only the radiative loss of a perfect absorber with that gap, a film's efficiency would be 6.6%."]}, "run_times": {"this_property": ["HSE06 single point with band energies (6 atoms, 75 k-points, bands at 5 k-points): 26 s on 16 vCPUs (Intel Xeon).", "r²SCAN+rVV10 single point with independent-particle optics (6 atoms, 100 k-points, 74 bands, k·p interpolation between the k-points): 37 s on 4 vCPUs (Intel Xeon).", "r²SCAN+rVV10 single point with independent-particle optics (6 atoms, 100 k-points, 1 k-point for the optics, 13 empty bands): 27 s on 4 vCPUs (Intel Xeon).", "Together these used 11 vCPU-minutes."]}}